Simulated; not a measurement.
{"formula": "Ba2MgAsP", "space_group": "Cmc2_1", "property": "Seebeck coefficient against doping and temperature", "of": {"carriers": "electrons"}, "method": {"name": "Boltzmann equation at a constant relaxation time, on HSE06's bands with spin–orbit coupling, as our own script fitted them to its levels and r²SCAN's", "program": "The DFT code and BoltzTraP2 26.3.1", "known_error": "In our only tests with gaps over 1 eV in r²SCAN, on three oxides and TiCoSb, whose gaps reach 2.2 eV, it fell short of all 14 measured coefficients, typically by a third. Our checks add no k-points between the lines that a note describes, so a value can occasionally be off by several times what they show, above all where many bands cross near an edge, as in a supercell."}, "notes": ["Each mass is that of one parabolic band with as many electrons and the same conductivity or Seebeck coefficient.", "The values without an axis are for grains of all orientations side by side.", "While one sign of carrier conducts, the coefficient depends on how the relaxation time changes with energy, and not on its length. The second set of values has scattering in proportion to the density of states, which in doped crystals missed measurements by more, nearly always falling short, and sometimes had the wrong sign.", "Doping only moves the Fermi level in the static crystal's bands, which is crude at 10²¹ per cm³. Phonon drag and polarons are left out, and whether the crystal can be so doped or so heated isn't calculated.", "The remaining notes are on the crystal's structure and ground state.", "The gap in r²SCAN+rVV10 is typically 20 to 30% too narrow, by our tests."], "values": {"net_doping_per_cm3": [1e+18, 1e+19, 1e+20, 1e+21], "seebeck_coefficient_microvolt_per_K": {"300 K": [-409, -218, -69, -33], "600 K": [-503, -307, -137, -66], "900 K": [-572, -376, -198, -93]}, "seebeck_coefficient_with_scattering_by_density_of_states_microvolt_per_K": {"300 K": [-362, -175, -35, -12], "600 K": [-445, -250, -75, -5], "900 K": [-495, -298, -114, -9]}, "seebeck_coefficient_by_axis_microvolt_per_K": {"a": {"300 K": [-409, -218, -70, -30], "600 K": [-503, -308, -136, -59], "900 K": [-569, -373, -193, -83]}, "b": {"300 K": [-407, -217, -62, -30], "600 K": [-490, -294, -111, -60], "900 K": [-543, -346, -161, -83]}, "c": {"300 K": [-408, -217, -72, -39], "600 K": [-511, -316, -156, -78], "900 K": [-597, -401, -228, -112]}}, "conductivity_over_relaxation_time_1e18_per_ohm_m_s": {"300 K": [0.063, 0.63, 5.9, 40], "600 K": [0.06, 0.59, 5.5, 39], "900 K": [0.054, 0.54, 5.0, 37]}, "conductivity_over_relaxation_time_by_axis_1e18_per_ohm_m_s": {"a": {"300 K": [0.12, 1.2, 11, 70], "600 K": [0.11, 1.1, 10, 68], "900 K": [0.1, 1.0, 9.4, 64]}, "b": {"300 K": [0.031, 0.31, 2.8, 9.2], "600 K": [0.028, 0.28, 2.4, 9.3], "900 K": [0.023, 0.23, 2.0, 9.2]}, "c": {"300 K": [0.04, 0.4, 3.6, 40], "600 K": [0.038, 0.38, 3.7, 39], "900 K": [0.038, 0.37, 3.7, 37]}}, "undoped_seebeck_coefficient_microvolt_per_K": {"900 K": -414}, "undoped_seebeck_coefficient_with_scattering_by_density_of_states_microvolt_per_K": {"900 K": -743}, "undoped_seebeck_coefficient_by_axis_microvolt_per_K": {"a": {"900 K": -492}, "b": {"900 K": -142}, "c": {"900 K": -416}}, "undoped_conductivity_over_relaxation_time_1e18_per_ohm_m_s": {"900 K": 0.00033}, "undoped_conductivity_over_relaxation_time_by_axis_1e18_per_ohm_m_s": {"a": {"900 K": 0.00059}, "b": {"900 K": 0.00017}, "c": {"900 K": 0.00023}}, "undoped_carriers_of_each_sign_per_cm3": {"900 K": 4300000000000000.0}, "fermi_level_above_the_conduction_band_bottom_eV": {"300 K": [-0.06, 0.01, 0.14, 0.45], "600 K": [-0.17, -0.05, 0.12, 0.43], "900 K": [-0.31, -0.13, 0.08, 0.41]}, "conductivity_mass_in_electron_masses": {"300 K": [0.44, 0.45, 0.48, 0.71], "600 K": [0.47, 0.48, 0.51, 0.73], "900 K": [0.52, 0.52, 0.56, 0.77]}, "seebeck_mass_in_electron_masses": {"300 K": [0.52, 0.52, 0.51, 1.1], "600 K": [0.54, 0.54, 0.58, 1.1], "900 K": [0.61, 0.62, 0.68, 1.1]}, "highest_power_factor_over_relaxation_time_1e10_W_per_m_K2_s": {"300 K": 5.0, "600 K": 17, "900 K": 32}, "doping_at_that_power_factor_per_cm3": {"300 K": 7e+20, "600 K": 9e+20, "900 K": 9e+20}, "seebeck_coefficient_at_that_power_factor_microvolt_per_K": {"300 K": -41, "600 K": -69, "900 K": -96}, "with_a_coefficient_of_at_least_100_microvolt_per_K": {"highest_power_factor_over_relaxation_time_1e10_W_per_m_K2_s": {"300 K": 3.5, "600 K": 12, "900 K": 31}, "doping_at_that_power_factor_per_cm3": {"300 K": 3e+19, "600 K": 2e+20, "900 K": 8e+20}, "seebeck_coefficient_at_that_power_factor_microvolt_per_K": {"300 K": -134, "600 K": -101, "900 K": -100}}, "gap_of_these_bands_eV": 1.56}, "structure": {"cell": {"a": 4.539, "b": 17.186, "c": 7.99}, "sites": [["Ba", "4a", 0, 0.0417, 0], ["Ba", "4a", 0, 0.2008, 0.3191], ["Mg", "4a", 0, 0.4087, 0.1383], ["As", "4a", 0, 0.1686, 0.7116], ["P", "4a", 0, 0.4466, 0.8044]], "relaxed_in": "r²SCAN+rVV10", "starting_structure": "a calculated one, made by putting other elements into a structure from the Materials Project or the Crystallography Open Database and relaxing it with the learned potential PET-OMat"}, "ground_state": {"method": "r²SCAN+rVV10", "program": "dft", "energy_above_hull_meV_per_atom": 9, "magnetic_order": "none"}, "notes_on_the_results": {"notes": ["The bands are r²SCAN's, corrected by a fit to HSE06's own levels at 42 k-points. Near the edges the fit misses a point that is left out of it by about 6 meV, on average.", "The bands have a gap of 1.56 eV, against a gap of 1.27 eV in r²SCAN with spin–orbit coupling.", "Within 0.3 eV of their bottom, the conduction bands have minima at the zone-boundary point k = (0, 1, 0) (one valley) and at Γ (one valley, in one spin–orbit branch, 0.24 eV higher). Here k is in the reciprocal axes of the conventional cell. Valleys with a barrier of under 15 meV between them count as one. Where the coupling parts the spins, a valley that is named for a point may lie beside it. Where two bands cross, the interpolation can make the crossing look like a valley.", "The sums count the calculated bands' states within 1.2 eV of the band edges, with BoltzTraP2's limit on the Fermi function's argument (fd._FD_XMAX) set to 60. For the second set, our script finds the mean squared velocity at each energy in bins of 0.005 meV, on up to eight randomly shifted k-meshes.", "BoltzTraP2 interpolated the bands from 351 k-points that symmetry leaves distinct, and misses further points near the edges by about 1 meV. The crystal's lattice planes lie up to 8.6 Å apart, so each k-point near a band edge was put on a line of 16 across the zone, at right angles to those planes. As a check, the sums were repeated with lines of half as many, and with a Fourier series that is smoother from one line to the next, each time with other random shifts. That changes the given tables of Seebeck coefficients and conductivities by 4% or less, with a coefficient's size taken as at least 86 μV/K and at most 500.", "The undoped values hang on the gap, and the coefficient above all on the assumption that electrons and holes have the same relaxation time. At 900 K they hold only for a perfect crystal, since a real one's defects can outnumber so few carriers. At 300 and 600 K so few carriers cross the gap that they aren't given.", "The highest power factor is sought among the dopings of 10¹⁷ to 10²¹ per cm³ that give the coefficient the carriers' own sign, and leave the Fermi level within 0.5 eV of the gap. At 300, 600 and 900 K its coefficient is under 100 μV/K in size, so the carriers' own conduction of heat would leave a poor thermoelectric."]}, "run_times": {"this_property": ["r²SCAN single point, 2 runs (10 atoms): 9 s (45 k-points) and 19 s (144 k-points) on 4 vCPUs (AMD EPYC).", "r²SCAN single point with band energies, 2 runs (10 atoms, 45 k-points): 15 s (bands at 18 k-points) and 23 s (bands at 62 k-points) on 4 vCPUs (AMD EPYC).", "r²SCAN+SOC single point with band energies, 6 runs (10 atoms, 45 k-points): from 23 s (bands at 12 k-points) to 71 s (bands at 85 k-points) on 16 vCPUs (Intel Xeon), summing to 4.0 min.", "Gaussian-process model of a hybrid's correction to the bands, 3 runs: 2 to 4 s each on 4 vCPUs (AMD EPYC), summing to 8 s.", "HSE06+SOC single point with band energies, 3 runs (10 atoms, 36 k-points, light settings): from 3.3 min (bands at 9 k-points) to 4.7 min (bands at 12 k-points) on 32 vCPUs (Intel Xeon), summing to 12 min.", "r²SCAN+SOC single point with band energies, 2 runs (10 atoms, 45 k-points, bands at 94 k-points): 1.9 min each on 16 vCPUs (Intel Xeon).", "BoltzTraP2, band interpolation and Boltzmann transport, 3 runs (10 atoms, 24 bands): from 15 s (243 irreducible k-points) to 17 s (351 irreducible k-points) on 4 vCPUs (AMD EPYC), summing to 48 s.", "BoltzTraP2, band interpolation and search for valleys (10 atoms, 24 bands, 169 irreducible k-points): 3 s on 4 vCPUs (AMD EPYC).", "Together these used 8.4 vCPU-hours."]}}